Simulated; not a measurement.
{"formula": "Y3Cu3Ga8", "space_group": "Immm", "property": "Bader charges", "method": {"name": "r²SCAN, with Bader's analysis of the density", "program": "our DFT code", "known_error": "In our tests on over 100 crystals, our DFT code's and VASP's mean charges of an element differed by 0.01 e in the median, and by about 0.3 e at most, in perchlorates, where our DFT code's match a calculation with all the electrons."}, "notes": ["Sites are numbered by element in the order of the structure's list, and are given only where an element's atoms differ by 0.05 e or more.", "A Bader charge is not an oxidation state: in a salt it's usually smaller, and in an alloy it also counts how the atoms share the space.", "Our own script averages the atoms' charges, and gives any maximum of the density on a bond between two like atoms of a non-metal or metalloid to those atoms.", "Electrons between the atoms, as in an electride, count as an atom's unless the density has a maximum there."], "values": {"mean_charges_e": {"Y": 1.6, "Cu": -0.34, "Ga": -0.47}, "charges_of_unlike_sites_e": {"Y1": 1.55, "Y2": 1.62, "Ga1": -0.38, "Ga2": -0.56}, "mean_basin_volumes_Å3": {"Y": 15.7, "Cu": 15.1, "Ga": 18.8}}, "structure": {"cell": {"a": 4.204, "b": 9.362, "c": 12.324}, "sites": [["Y", "2a", 0, 0, 0], ["Y", "4i", 0, 0, 0.3042], ["Cu", "2d", 0.5, 0, 0.5], ["Cu", "4h", 0, 0.192, 0.5], ["Ga", "8l", 0, 0.2885, 0.1292], ["Ga", "8l", 0, 0.3644, 0.3445]], "relaxed_in": "r²SCAN", "starting_structure": "a calculated one from the Alexandria database"}, "ground_state": {"method": "r²SCAN", "program": "our DFT code", "energy_above_hull_meV_per_atom": 35, "magnetic_order": "none"}, "run_times": {"this_property": ["Our DFT code, r²SCAN single point with Bader charges (14 atoms, 400 k-points): 12 s on 16 vCPUs (AMD EPYC)."]}}